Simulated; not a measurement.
{"formula": "Ba3Zn", "space_group": "Pnma", "property": "relaxed structure and formation energy", "method": {"name": "r²SCAN", "program": "dft", "known_error": "On alloys and other crystals with few anions or none in our tests, it missed measured formation enthalpies by 0.05 eV per atom and volumes by 1.5% on average. Its competing phases and elements may have used any of our builds. Put on one zero, their energies agreed within 0.13 meV per atom in nine of ten, but about one magnetic run in fifty ended in another state."}, "notes": ["A learned potential took the relaxation's first steps, and DFT finished it. No distortion of lower symmetry was looked for, except any that an order of spins or orbitals brings, so the crystal may be unstable against one.", "The hull is built from a list of measured and predicted phases of these elements, in the same method. Most of those were relaxed by a learned potential and then loosely by DFT, which in a few left the potential's cell as it was.", "The states at the Fermi level are averaged over about 0.1 eV.", "A label such as Ba1 counts that element's sites, in the structure's order.", "The formation energy is relative to bcc Ba and hcp Zn.", "r²SCAN can give a metal moments that are too large, or that the real one lacks, and can choose the wrong order."], "caution": "Some of these results are doubtful; see the notes after them.", "values": {"formation_energy_eV_per_atom": -0.081, "energy_above_hull_meV_per_atom": 31, "cohesive_energy_eV_per_atom": 1.98, "band_gap_eV": 0.0, "states_at_fermi_level_per_eV_per_atom": 1.0, "unenhanced_sommerfeld_coefficient_mJ_per_K2_per_mol_of_atoms": 2.35, "density_g_per_cm3": 3.91, "volume_Å3_per_atom": 50.65, "magnetic_order": "ferromagnetic", "kind_of_order_is_decided_in_this_method": false, "net_moment_μB_per_formula_unit": 0.26, "dimensions_of_bonding": 3, "is_polar": false, "nearest_neighbours_Å": {"Ba–Zn": 3.42}, "neighbours": {"Ba1": "2 Zn at 3.43 and 3.45 Å (140° apart) and 10 Ba at 4.40 to 4.63 Å", "Ba2": "2 Zn at 3.42 and 3.51 Å (99° apart) and 10 Ba at 4.30 to 4.63 Å [1 more Zn at 4.27 Å]", "Zn": "6 Ba at 3.42 to 3.51 Å [trigonal prism]"}, "lowest_mixture_of_other_formulas": [{"formula": "Ba2Zn", "space_group": "I4/mmm", "share_of_atoms": 0.75, "formation_energy_eV_per_atom": -0.149, "structure_is_from": "the Materials Project"}, {"formula": "Ba", "share_of_atoms": 0.25}], "energy_above_that_mixture_meV_per_atom": 31}, "structure": {"cell": {"a": 8.582, "b": 11.952, "c": 7.9}, "sites": [["Ba", "4c", 0.029, 0.25, 0.1504], ["Ba", "8d", 0.1692, 0.0703, 0.6775], ["Zn", "4c", 0.3802, 0.25, 0.9437]], "relaxed_in": "r²SCAN", "before_relaxation": {"source": "a calculated one from the Alexandria database", "space_group": "Pnma", "cell": {"a": 8.653, "b": 11.77, "c": 7.785}, "sites": [["Ba", "4c", 0.0327, 0.25, 0.1426], ["Ba", "8d", 0.1786, 0.0682, 0.6715], ["Zn", "4c", 0.3848, 0.25, 0.9436]]}}, "notes_on_the_results": {"notes": ["A rougher run with slight opposed spins ended close enough in energy to parallel spins that those may not be the lowest, so the kind of order isn't decided.", "Another structure of this formula, one from Alexandria in space group P4/mmm, lies 16 meV per atom below the crystal. That structure has a formation energy of −0.097 eV per atom and 49.0 Å³ per atom, and is listed with 4 atoms in its primitive cell. On its own mesh of k-points, that structure's gap is zero in r²SCAN."]}, "run_times": {"relaxation_and_ground_state": ["The learned potential PET-MAD, first guess at the structure, which DFT may not use (16 atoms): 14 s on 4 vCPUs (Intel Xeon).", "r²SCAN single point, 2 runs (16 atoms): 29 s (54 k-points, light settings) and 93 s (18 k-points, spin-polarised) on 4 vCPUs (Intel Xeon).", "r²SCAN single point, 8 runs (spin-polarised, light settings): from 33 s (16 atoms, 54 k-points) to 98 s (32 atoms, 24 k-points) on 16 vCPUs, summing to 8.8 min.", "r²SCAN relaxation, 5 runs (16 atoms): from 27 s (120 k-points, 2 steps) to 2.6 min (72 k-points, spin-polarised, 7 steps) on 16 vCPUs (Intel Xeon), summing to 8.7 min.", "r²SCAN single point with band energies (16 atoms, 120 k-points, bands at 87 k-points, spin-polarised): 2.1 min on 16 vCPUs (Intel Xeon).", "Together these used 5.4 vCPU-hours."]}}